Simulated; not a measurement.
{"formula": "Cd4TeS3", "space_group": "R3m", "property": "a calculation that gave no result", "of": {"calculation": "an absorption spectrum with spin–orbit coupling", "settings": {"gap": "HSE06", "wavelength": 589, "thickness": 500}}, "method": {"name": "an absorption spectrum with spin–orbit coupling, for the crystal as relaxed in r²SCAN+rVV10", "program": "dft"}, "notes": ["The remaining notes are on the crystal's structure and ground state.", "The ground state's two gaps alone don't show whether spin–orbit coupling has inverted the bands.", "With spin–orbit coupling a gap in r²SCAN+rVV10 is usually too narrow, unless the bands are inverted, so it needn't be nearer the real one than the gap without."], "caution": "The crystal's structure or ground state is in some doubt; see the notes after the results.", "structure": {"cell": {"a": 4.249, "c": 41.766}, "sites": [["Cd", "3a", 0, 0, 0], ["Cd", "3a", 0, 0, 0.2364], ["Cd", "3a", 0, 0, 0.4906], ["Cd", "3a", 0, 0, 0.745], ["Te", "3a", 0, 0, 0.3038], ["S", "3a", 0, 0, 0.0603], ["S", "3a", 0, 0, 0.5514], ["S", "3a", 0, 0, 0.8058]], "relaxed_in": "r²SCAN+rVV10", "starting_structure": "a calculated one from the Alexandria database"}, "ground_state": {"method": "r²SCAN+rVV10", "program": "dft", "energy_above_hull_meV_per_atom": 39, "magnetic_order": "none"}, "notes_on_the_results": {"notes": ["It stopped with an error.", "The remaining notes are on the crystal's structure and ground state.", "In r²SCAN+rVV10, a gap as narrow as this crystal's is often half the real one, or less."]}, "run_times": {"this_calculation": ["r²SCAN single point, 2 runs (8 atoms): 4 s (49 k-points) and 7 s (196 k-points) on 4 vCPUs (AMD EPYC).", "r²SCAN single point with band energies, 2 runs (8 atoms, 121 k-points): 8 s (bands at 3 k-points) and 27 s (bands at 88 k-points) on 4 vCPUs (AMD EPYC).", "r²SCAN+SOC single point with band energies (8 atoms, 100 k-points, with a search for the band edges): 50 s on 16 vCPUs (AMD EPYC).", "r²SCAN+SOC ground state and band symmetries (8 atoms, 6×6×6 k-mesh): 41 s on 16 vCPUs (AMD EPYC).", "r²SCAN single point with independent-particle optics (8 atoms, 196 k-points, 1,568-point k-mesh for the optics, 40 empty bands): 36 s on 16 vCPUs (AMD EPYC).", "r²SCAN+SOC single point with independent-particle optics, stopped by an error, 3 runs (8 atoms, 196 k-points, 1,568-point k-mesh for the optics, 80 empty bands): 2.6 to 8.4 min each on 16 vCPUs, summing to 14 min.", "Together these used 4.3 vCPU-hours."]}}